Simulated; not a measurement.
{"formula": "Mg2Cd2Te3Se", "space_group": "C2", "property": "effective masses", "method": {"name": "r²SCAN+rVV10 without spin–orbit coupling or phonons, as the bare bands' conductivity masses, averaged over each edge's carriers at 300 K", "program": "The DFT code and BoltzTraP2 26.3.1", "known_error": "In our tests against HSE06 with spin–orbit coupling, r²SCAN's mean masses were 8% off for the electrons of 12 semiconductors and 13% off for the holes of nine, which were mostly too light."}, "notes": ["A carrier's mass is the harmonic mean over directions.", "The distance to the next band is the least at one k-point, among the states within 0.1 eV of the edge.", "Spin–orbit coupling on its heavy atoms can change the masses markedly.", "The remaining notes are on the crystal's structure and ground state.", "The gap in r²SCAN+rVV10 is typically 20 to 30% too narrow, by our tests.", "With spin–orbit coupling a gap in r²SCAN+rVV10 is usually too narrow, so it needn't be nearer the real one than the gap without."], "structure": {"cell": {"a": 14.21, "b": 6.358, "c": 6.362, "beta": 116.56}, "sites": [["Mg", "4c", 0.1182, 0, 0.3834], ["Cd", "4c", 0.122, 0.525, 0.8627], ["Te", "2a", 0, 0.2575, 0], ["Te", "4c", 0.2499, 0.2648, 0.7407], ["Se", "2b", 0, 0.7701, 0.5]], "relaxed_in": "r²SCAN+rVV10", "starting_structure": "a calculated one from the Open Quantum Materials Database"}, "values": {"electron_mass_mₑ": 0.17, "electron_masses_by_direction_mₑ": {"at 24° from the normal to the ab plane": 0.17, "along b": 0.17, "at 24° from a": 0.18}, "electron_density_of_states_mass_mₑ": 0.17, "effective_density_of_conduction_states_at_300_K_per_cm3": 1.7e+18, "conduction_bottom_at": "Γ", "distance_to_the_next_conduction_band_eV": 1.07, "hole_mass_mₑ": 0.75, "hole_masses_by_direction_mₑ": {"at 20° from the normal to the ab plane": 0.44, "along b": 0.84, "at 20° from a": 2.0}, "hole_density_of_states_mass_mₑ": 1.2, "effective_density_of_valence_states_at_300_K_per_cm3": 3.2e+19, "valence_top_at": "Γ", "distance_to_the_next_valence_band_eV": 0.01}, "ground_state": {"method": "r²SCAN+rVV10", "program": "dft", "energy_above_hull_meV_per_atom": 42, "magnetic_order": "none"}, "run_times": {"this_property": ["r²SCAN+rVV10 single point with band energies (8 atoms, 32 k-points, bands at 58 k-points): 43 s on 4 vCPUs (Intel Xeon).", "r²SCAN+rVV10 single point with band energies, 5 runs (8 atoms, 32 k-points): from 26 s (bands at 285 k-points) to 49 s (bands at 259 k-points) on 16 vCPUs, summing to 2.8 min.", "BoltzTraP2, band interpolation and Boltzmann transport (8 atoms, 4 bands, 766 irreducible k-points): 37 s on 4 vCPUs (AMD EPYC).", "Together these used 50 vCPU-minutes."]}}